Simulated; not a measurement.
{"formula": "LaCrSnO6", "space_group": "P-31c", "property": "orbital make-up of the electronic states", "method": {"name": "r²SCAN+U (U = 1 eV on Cr), with Löwdin's projections of the states", "program": "our DFT code", "known_error": "In our tests on eleven compounds of Cr to Ni, VASP's U, which acts on other orbitals than our DFT code's, gave the d states 1 to 9 points more of the valence edge, in one made the lowest empty state another band's, and moved the d states' centre up by up to 0.4 eV and the anion's p down by up to 0.6 in the five where those were compared, while another choice of orbitals often changes a share by 10 to 60% of itself."}, "notes": ["Our DFT code projects the states on free atoms' orbitals, made orthogonal by Löwdin's method, and our own script averages over energy, so counts and shares are approximate.", "A shell's centre is the mean energy of the middle 80% of its filled states, over all its element's atoms, and its marks are the means around their 10% and 90% points. Its count includes its share of the bonds, so a formally empty shell has one too.", "What a shell has below the lowest energy that is counted, as in the 2s bands of N, O and F, is left out, so its count can be short.", "Energies are from the valence-band top, and states are counted down to −12 eV, or −17 for Sn 5s. A shell may have gaps between its marks, so its centre is a mean and needn't be a level. Weight in a distant band can pull a mark far out, and the centre too.", "The U lowers the filled states of the shell that it acts on and raises the empty ones, so these figures depend on its size.", "The shares of the highest filled and the lowest empty state are means over any states that are degenerate with them. Those within 0.3 eV can differ, since a flatter band nearby can outweigh that state.", "The rest of the states lies in shells that aren't named, such as most elements' outer s, or in no orbital, as between the atoms. Most metals' empty p shells aren't projected on, so their neighbours' counts and shares take in part of that weight.", "The d shell of La is wide enough to take in part of the neighbours' states, so its weight in the filled states can be too high.", "The f shell of La is empty in the free atom, so its count is mixed in from other states, and its weight in the filled states depends much on the projection.", "These states are calculated without spin–orbit coupling, which would split Sn 5p.", "The remaining notes are on the crystal's structure and ground state.", "r²SCAN+U can choose the wrong magnetic order, or give one to a crystal that really has none."], "caution": "The crystal's structure or ground state is in some doubt; see the notes after the results.", "values": {"filled_shells": {"La 5d": {"electrons_per_atom": 1.0, "centre_eV": -3.05, "lower_mark_eV": -5.0, "upper_mark_eV": -1.2}, "La 4f": {"electrons_per_atom": 0.2, "centre_eV": -2.0, "lower_mark_eV": -4.2, "upper_mark_eV": -0.8}, "Cr 3d": {"electrons_per_atom": 3.8, "centre_eV": -3.69, "lower_mark_eV": -5.2, "upper_mark_eV": -0.8}, "Sn 5s": {"electrons_per_atom": 0.6, "centre_eV": -6.25, "lower_mark_eV": -6.8, "upper_mark_eV": -3.0}, "Sn 5p": {"electrons_per_atom": 0.8, "centre_eV": -4.08, "lower_mark_eV": -5.0, "upper_mark_eV": -1.7}, "O 2p": {"electrons_per_atom": 4.8, "centre_eV": -2.53, "lower_mark_eV": -4.9, "upper_mark_eV": -0.8}}, "shares_within_0.3_eV_of_the_valence_band_top_percent": {"O 2p": 56, "Cr 3d": 37, "La 5d": 2, "Sn 5p": 1, "the rest": 3}, "shares_within_0.3_eV_of_the_conduction_band_bottom_percent": {"Cr 3d": 57, "O 2p": 35, "La 5d": 2, "Sn 5p": 1, "La 4f": 1, "Sn 5s": 1, "the rest": 4}, "shares_of_the_highest_filled_state_percent": {"O 2p": 57, "Cr 3d": 38, "La 5d": 2, "Sn 5p": 1, "the rest": 3}, "shares_of_the_lowest_empty_state_percent": {"Cr 3d": 64, "O 2p": 27, "La 5d": 6, "Sn 5p": 2, "the rest": 2}, "other_spins_edge_below_the_valence_band_top_eV": 0.61, "other_spins_edge_above_the_conduction_band_bottom_eV": 1.06, "top_and_bottom_have_opposite_spins": false}, "structure": {"cell": {"a": 5.202, "c": 10.238}, "sites": [["La", "2b", 0, 0, 0], ["Cr", "2c", "1/3", "2/3", 0.25], ["Sn", "2d", "2/3", "1/3", 0.25], ["O", "12i", 0.0251, 0.3908, 0.1441]], "relaxed_in": "r²SCAN+U (U = 1 eV on Cr)", "starting_structure": "a calculated one from the Open Quantum Materials Database"}, "ground_state": {"method": "r²SCAN+U", "program": "our DFT code", "energy_above_hull_meV_per_atom": 171, "magnetic_order": "ferromagnetic"}, "notes_on_the_results": {"notes": ["The remaining notes are on the crystal's structure and ground state.", "The electrons with a U may settle in several states, and this is the lowest that a search found in this cell.", "In our tests on oxides of tetravalent or pentavalent Cr, so narrow a gap in r²SCAN with a U was typically a quarter of HSE06's. So it may be several times too narrow, though the only one that we could set against measurement was too wide."]}, "run_times": {"this_property": ["Our DFT code, r²SCAN+U single point with density of states (18 atoms, 147 k-points, 864-point k-mesh for the density of states, spin-polarised): 39 s on 16 vCPUs (AMD EPYC)."]}}